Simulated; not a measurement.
{"formula": "MgTe2O5", "space_group": "Pbcn", "property": "point defect", "of": {"defect": "interstitial H"}, "method": {"name": "DD-RSH-CAM supercell at one k-point, with the atoms held where r²SCAN left them after a search in PBEsol, and corrected for its size", "program": "VASP 6.6.1, with our DFT code for the band gap and the permittivities, and pydefect 0.10.1 for the correction", "known_error": "Hydrogen's levels were 0.13 eV from measured ones on average in eight semiconductors, though in wide gaps it came out deep where a shallow state is also seen."}, "notes": ["Charges from +1 to −1 were calculated, in a supercell of 128 atoms whose images lie 12.9 Å apart. There, at one mean-value k-point, away from Γ, VASP relaxed eleven defect structures with PBEsol, and then, with r²SCAN, the best at each charge that the defect held. A relaxation stops, often at its first step in the second functional, once it is predicted to gain under 4 meV more in the first or 8 meV in the second, and that gain is counted. One that runs out of steps may have up to 50 meV left. The size correction (after Kumagai and Oba) uses a static permittivity of 8 to 21 by axis.", "Only its likeliest places were calculated, so a lower one may have been missed. Only the nearest neighbours are listed, so longer bonds may be left out.", "In our tests on nine oxides of Zn, Cd or main-group metals, DD-RSH-CAM's gap was always wider than the measured one, by 0.7 eV on average. So this gap may be too wide, and levels may lie nearer one edge or both than is given.", "The remaining notes are on the crystal's structure and ground state.", "The gap in r²SCAN is typically 20 to 30% too narrow, by our tests."], "caution": "Some of these results are doubtful; see the notes after them.", "structure": {"cell": {"a": 7.291, "b": 10.697, "c": 5.988}, "sites": [["Mg", "4c", 0, 0.0574, 0.25], ["Te", "8d", 0.1347, 0.3455, 0.009], ["O", "4c", 0, 0.4372, 0.25], ["O", "8d", 0.1485, 0.066, 0.5504], ["O", "8d", 0.1897, 0.2051, 0.1832]], "relaxed_in": "r²SCAN", "starting_structure": "a measured one from the Crystallography Open Database"}, "values": {"host_band_gap_eV": 4.25, "stable_charges": [1, -1], "transition_levels": [{"charges": "+1/-1", "above_valence_band_eV": 2.78, "below_conduction_band_eV": 1.47}]}, "ground_state": {"method": "r²SCAN", "program": "our DFT code", "energy_above_hull_meV_per_atom": 10, "magnetic_order": "none"}, "notes_on_the_results": {"notes": ["VASP then ran DD-RSH-CAM on three of the defect's structures and on the perfect cell, with the atoms held. Those are the states that were stable in r²SCAN or might become so, and the hybrid hasn't tested any other charge. The valence-band top is the perfect cell's highest level, moved by r²SCAN's step from its k-point to the true top, and the gap of 4.3 eV is DD-RSH-CAM's by our DFT code. These values leave out spin–orbit coupling, which narrows the ground state's gap by 0.05 eV. DD-RSH-CAM's share of exact exchange falls from 100% at short range to 24% at long range, which is the inverse of the crystal's electronic permittivity, and is half way between at 0.4 Å.", "As the Fermi level rises through the gap, the defect's charge goes from +1 to −1. (+1/−1) lies 2.78 eV above the valence-band top and 1.47 eV below the conduction-band bottom. It takes more than one electron at once (negative U), and there the charge 0 lies 0.42 eV higher.", "Counting from the valence-band top, the study from r²SCAN's energies, in HSE06's gap of 3.4 eV, has (+1/−1) at 2.04 eV. That puts (+1/−1) 1.33 eV below HSE06's conduction-band bottom.", "At a charge of +1, it has 1 O at 0.97 Å. At a charge of −1, it has 1 Te at 1.67 Å, and one O atom has moved 0.8 Å away from it.", "At a charge of 0, DD-RSH-CAM leaves a force of 1.1 eV/Å, net of any in the perfect cell, on an atom of a localised state that misses being stable by 0.42 eV, so that state might gain up to some tenths of an eV by relaxing."]}, "run_times": {"this_property": ["Our DFT code, r²SCAN DFPT permittivity and Born charges with their ground state (32 atoms, 36 k-points, further k-points of its own for the field's response): 56 s on 16 vCPUs (Intel Xeon).", "Our DFT code, RPA@r²SCAN dielectric matrix at one q-point with its ground state (32 atoms, 2 k-points, 1,948 empty bands, 150 eV screening cutoff): 2.1 min on 16 vCPUs (AMD EPYC).", "Our DFT code, DD-RSH-CAM single point (32 atoms, 24 k-points): 3.3 min on 16 vCPUs (AMD EPYC).", "Our DFT code, DD-RSH-CAM's screened stand-in single point with band energies (32 atoms, 24 k-points, bands at 1 k-point): 3.8 min on 16 vCPUs (AMD EPYC).", "Our DFT code, r²SCAN single point (32 atoms, 24 k-points): 17 s on 4 vCPUs (AMD EPYC).", "Our DFT code, HSE06 single point with band energies (32 atoms, 24 k-points, bands at 1 k-point): 3.0 min on 16 vCPUs (AMD EPYC).", "Our DFT code, r²SCAN single point with band energies (32 atoms, 54 k-points, bands at 4 k-points): 11 s on 16 vCPUs (AMD EPYC).", "Our DFT code, r²SCAN DFPT Γ-point phonons, permittivity and Born charges with their ground state (32 atoms, 36 k-points, further k-points of its own for the field's response): 3.0 min on 16 vCPUs (Intel Xeon).", "pydefect, finite-size charge corrections, 18 runs: 2 to 4 s each on 4 vCPUs, summing to 51 s.", "Its runs, timed or not, include those on the perfect crystal, and the semilocal search for the defect's structures."]}}